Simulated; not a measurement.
{"formula": "LaCoPdSi2", "space_group": "I-4m2", "property": "magnetic ground state among collinear orders", "method": {"name": "r²SCAN", "program": "dft", "known_error": "On metals of V to Ni other than oxides and halides in our tests, it told rightly whether a magnet has a net moment or is an antiferromagnet in 82 of 96, made strong magnets' net moments 14% too large on average, and gave moments to 13 of 22 that have no magnetic order. Its competing phases and elements may have used any of our builds. Put on one zero, their energies agreed within 0.13 meV per atom in nine of ten, but about one magnetic run in fifty ended in another state."}, "notes": ["The moments are spins alone, and a site's is that within a sphere whose radius is about 0.4 of its atom's shortest bond.", "r²SCAN puts the magnetic metals Cr, Fe and Co too low in energy beside many of their compounds, so one that has been made can seem unstable, most of all where that element is among its competing phases.", "Plain r²SCAN's moments in the antiferromagnetic metals that we tested were about right where the measured ones are large, but 1 to 2 μB too high where those are about 2 μB or less. Plain r²SCAN also gives moments, small or large, to many metals that have no magnetic order."], "caution": "Some of these results are doubtful; see the notes after them.", "values": {"magnetic_order": "antiferromagnetic", "kind_of_order_is_decided_in_this_method": false, "net_moment_μB_per_formula_unit": 0.0, "site_moments_μB": {"Co": [1.53, -1.53]}, "list_of_orders": [{"order": "parallel spins", "energy_meV_per_magnetic_atom": 0}, {"order": "the ground state's order (spins opposed in all of the Co–Co pairs at 4.19 Å and half at 5.77 Å)", "energy_meV_per_magnetic_atom": 3.6}, {"order": "spins opposed in none of the Co–Co pairs at 4.19 Å and half at 5.77 Å", "energy_meV_per_magnetic_atom": 20}, {"order": "spins opposed in none of the Co–Co pairs at 4.19 Å and all at 5.77 Å", "energy_meV_per_magnetic_atom": 24}]}, "structure": {"cell": {"a": 4.182, "c": 9.97}, "sites": [["La", "2a", 0, 0, 0], ["Co", "2c", 0, 0.5, 0.25], ["Pd", "2d", 0, 0.5, 0.75], ["Si", "4e", 0, 0, 0.3726]], "relaxed_in": "r²SCAN", "starting_structure": "a calculated one from the Open Quantum Materials Database"}, "ground_state": {"method": "r²SCAN", "program": "dft", "energy_above_hull_meV_per_atom": 15}, "notes_on_the_results": {"notes": ["By their coarse meshes of k-points, the list's energies can be several meV off.", "The magnetic order is undecided, since the lowest states are too close to rank with confidence. One of them has a net moment of 1.5 μB per formula unit, and the values are for another. Spins are opposed in all of the Co–Co pairs at 4.18 Å and in half at 5.80 Å. The spins form alternating (110) layers, 3.0 Å apart.", "This is the lowest state found from six collinear starts. The list's distances and energies, per Co, are from rougher runs with fewer k-points, on the structure relaxed from parallel spins. With the two compared states relaxed and with the full k-points, this state lies 3.0 meV per Co below parallel spins. The list leaves out further states, from +99 up."]}}